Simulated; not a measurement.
{"formula": "Si", "crystal": "Si", "space_group": "Fd-3m", "property": "how much a point defect lowers the lattice thermal conductivity", "of": {"defect": "Ar between the atoms", "charge": 0, "unpaired_electrons": 0, "masses_amu": {"Ar": 39.9}, "1e20_per_cm3_as_percent_of_the_atoms": 0.2}, "series": ["Defects between the atoms in Si, at a charge of 0, as scatterers of heat", "Ar between the atoms in Si, at each charge, as a scatterer of heat", "Ar between the atoms in different crystals, at a charge of 0, as a scatterer of heat"], "method": {"programs": "VASP 6.6.1 for the forces, phono3py 4.13 for three-phonon scattering and the Boltzmann equation, FourPhonon 1.3 for four-phonon scattering, and our own scripts for the sum over the three lowest branches, isotope scattering (by Tamura's formula), relaxations, force constants and T-matrix", "steps": ["The defect's spin and starting structure were taken from a separate search of ours in VASP, among several structures. By that search's energies in r²SCAN, set against HSE06's band edges, this is its stable charge for Fermi levels from 0.38 to 1.14 eV above the valence-band top, in a gap of 1.14 eV.", "It was relaxed in r²SCAN in supercells of 64 and 216 sites, and from r²SCAN's structure in HSE06 and in PBEsol in 64, each at that method's own lattice constants. Since one k-point can distort a defect in the small supercell, r²SCAN relaxed it there with 4 symmetric ones, and the force that one alone then leaves was taken out of the other two methods' relaxations. Its distances and stretching constants are given for the large supercell in r²SCAN, and for the small one in the other two.", "In each of those, force constants were calculated for the guest and its first neighbours, and for any far-moved or spin-bearing atoms and their neighbours, by moves of ±0.02 Å, with symmetry used for equivalent atoms. HSE06 and PBEsol take the change from the small supercell to the large one from r²SCAN. Further out, to about 11 Å, the change in the force constants comes from the defect's strain and the pure crystal's third-order constants.", "Each phonon's rate of scattering is the T-matrix's, which holds to all orders for one defect in an endless crystal (after Mingo and others, 2010). It's averaged over the defect's orientations, multiplied by the concentration, and added to the phonon's other rates. A rate that is given for a frequency is a weighted mean over the phonons within about 12% of it, each scaled to it as the fourth power (or within about 20% and as the square, for the pure crystal's). So near a sharp resonance it can be far from the rate at that very frequency. Mass and bonds interfere, so their separate parts don't add up to the whole. A resonance here is a frequency at which one scattering channel's phase shift rises through an odd multiple of π/2, where that channel scatters as strongly as it can. It may be sharp or very broad, and is counted only if the shift goes on by at least 0.1π before it falls back. The shifts are found with the crystal's spectrum smoothed over about 0.2% of its highest frequency, so a resonance that needs a sharper feature of that spectrum, such as a flat band's edge, isn't counted. In 200 tests on coarser grids of frequencies and wavevectors, 96% gave the same result within 3%. In the others the lowest resonance moved by up to 60%, or was found on only one grid.", "The pure crystal was relaxed in each method, at 0 K and with no thermal expansion. HSE06's was relaxed in r²SCAN with the hybrid's change in the forces and stress added, as found in a supercell of 64 atoms.", "Its harmonic force constants come from moving each atom by ±0.02 Å, in r²SCAN in a supercell of 216 atoms. HSE06's and PBEsol's are those, plus the method's own difference from r²SCAN in 64 atoms. Each supercell has one k-point, away from Γ, and a cutoff of 420 eV.", "Its third- and fourth-order constants were fitted to the forces in small, randomly shaken supercells, in r²SCAN and in PBEsol. HSE06 has no fit of its own. It takes r²SCAN's, with the third order multiplied by 1.02, the ratio of the two methods' cubic forces in one shaken supercell.", "The conductivity is the lattice's alone, with three-phonon, four-phonon and natural isotope scattering, and is a mean over directions unless one is named. Relaxation times were summed over a mesh of 29,791 wavevectors, except in the three lowest branches, which our own script summed over 6,000 distinct ones that crowd towards Γ. There the three- and four-phonon rates are interpolated, with the three-phonon ones near Γ calculated on meshes two and four times as fine. For longer waves than were calculated, both are taken to fall as the square of the frequency. What the full solution of the Boltzmann equation adds to the relaxation times' result was taken from a mesh of 9,261 wavevectors, and the tunnelling between branches was added."], "known_error": "This method missed our pass mark against measurements at 300 K. For 11 impurities that give few free carriers, r²SCAN's added thermal resistivity is typically off by a factor of 1.6, either way, where the mark was 1.5. The worst three are off by 2.5 to 3, and the conductivity itself typically by 22%. Of 21 pairs of their samples that differ clearly, 15 are in the right order. A twelfth impurity gave no result. No interstitial is in that check. The change in the force constants is cut off beyond the nearest atoms, in every method alike. Against r²SCAN's own forces for a frozen sound wave, on ten dopants, that put the bonds' part of the scattering off by about 10% in the middle of the acoustic band, and by a typical factor of 1.5 (2.7 at worst) at the lowest frequencies tested, either way. Against published calculations of 12 defects, r²SCAN's added resistivity is within 40% for nine. For three shallow dopants it's about two to four times smaller than theirs, which we haven't explained."}, "results": {"r²SCAN": {"mean_conductivity_at_300_K_W_per_m_K": {"pure": 159, "1e17 per cm³": 159, "1e18 per cm³": 156, "1e19 per cm³": 137, "1e20 per cm³": 81.1, "1e21 per cm³": 31.1}, "defects_per_cm3_that_lower_it_by": {"a tenth": 6.9e+18, "half": 1.1e+20}, "with_1e20_defects_per_cm3": {"fall_at_300_K_percent": 49, "added_thermal_resistivity_at_300_K_m_K_per_kW": 6.0, "conductivity_at_300_K_with_part_of_the_scattering_W_per_m_K": {"the change of the bonds alone, as if the guest had no mass": 101}, "other_conductivities_W_per_m_K": {"at 200 K": {"pure": 285, "with_defects": 122}, "at 400 K": {"pure": 110, "with_defects": 62.8}, "at 600 K": {"pure": 67.1, "with_defects": 43.9}, "with boundaries that limit free paths to 20 nm, at 300 K": {"pure": 17.9, "with_defects": 12.3}, "with boundaries that limit free paths to 100 nm, at 300 K": {"pure": 46.2, "with_defects": 23.0}, "with boundaries that limit free paths to 1000 nm, at 300 K": {"pure": 95.0, "with_defects": 39.9}}, "below_which_half_of_the_heat_is_carried_by_relaxation_times_at_300_K": {"frequency_THz": {"pure": 3.1}, "free_path_nm": {"pure": 370}}, "mean_scattering_rates_of_phonons_at_300_K_per_ns": {"1 THz": {"by_the_defects": 0.13, "by_their_bonds_alone": 0.064, "in_the_pure_crystal": 0.95}, "1.5 THz": {"by_the_defects": 0.77, "by_their_bonds_alone": 0.33, "in_the_pure_crystal": 2.5}, "2 THz": {"by_the_defects": 3.2, "by_their_bonds_alone": 1.1, "in_the_pure_crystal": 5.5}, "3 THz": {"by_the_defects": 47, "by_their_bonds_alone": 8.1, "in_the_pure_crystal": 14}, "4 THz": {"by_the_defects": 120, "by_their_bonds_alone": 68, "in_the_pure_crystal": 41}, "6 THz": {"by_the_defects": 160, "by_their_bonds_alone": 140, "in_the_pure_crystal": 53}}}, "lowest_resonance": {"frequency_THz": 7.5}, "the_guest's_neighbours": [{"to": "4 Si", "distance_Å": 2.54, "stretching_constant_eV_per_Å2": 4.2}, {"to": "6 Si", "distance_Å": 2.82, "stretching_constant_eV_per_Å2": 2.9}], "principal_stiffnesses_against_moving_that_atom_alone_eV_per_Å2": {"Ar": [10.2, 10.2, 10.2]}}, "HSE06": {"mean_conductivity_at_300_K_W_per_m_K": {"pure": 167, "1e17 per cm³": 167, "1e18 per cm³": 165, "1e19 per cm³": 146, "1e20 per cm³": 87.3, "1e21 per cm³": 33.8}, "defects_per_cm3_that_lower_it_by": {"a tenth": 7.3e+18, "half": 1.1e+20}, "with_1e20_defects_per_cm3": {"fall_at_300_K_percent": 48, "added_thermal_resistivity_at_300_K_m_K_per_kW": 5.5, "conductivity_at_300_K_with_part_of_the_scattering_W_per_m_K": {"the change of the bonds alone, as if the guest had no mass": 109}, "other_conductivities_W_per_m_K": {"at 200 K": {"pure": 302, "with_defects": 132}, "at 400 K": {"pure": 116, "with_defects": 67.5}, "at 600 K": {"pure": 70.9, "with_defects": 47.2}, "with boundaries that limit free paths to 20 nm, at 300 K": {"pure": 18.1, "with_defects": 12.5}, "with boundaries that limit free paths to 100 nm, at 300 K": {"pure": 46.6, "with_defects": 23.6}, "with boundaries that limit free paths to 1000 nm, at 300 K": {"pure": 97.0, "with_defects": 41.5}}, "below_which_half_of_the_heat_is_carried_by_relaxation_times_at_300_K": {"frequency_THz": {"pure": 3.0}, "free_path_nm": {"pure": 440}}, "mean_scattering_rates_of_phonons_at_300_K_per_ns": {"1 THz": {"by_the_defects": 0.11, "by_their_bonds_alone": 0.053, "in_the_pure_crystal": 0.88}, "1.5 THz": {"by_the_defects": 0.68, "by_their_bonds_alone": 0.27, "in_the_pure_crystal": 2.3}, "2 THz": {"by_the_defects": 2.8, "by_their_bonds_alone": 0.88, "in_the_pure_crystal": 5.0}, "3 THz": {"by_the_defects": 41, "by_their_bonds_alone": 7.1, "in_the_pure_crystal": 13}, "4 THz": {"by_the_defects": 120, "by_their_bonds_alone": 66, "in_the_pure_crystal": 39}, "6 THz": {"by_the_defects": 160, "by_their_bonds_alone": 140, "in_the_pure_crystal": 56}}}, "lowest_resonance": {"frequency_THz": 7.6}, "the_guest's_neighbours": [{"to": "4 Si", "distance_Å": 2.52, "stretching_constant_eV_per_Å2": 4.6}, {"to": "6 Si", "distance_Å": 2.8, "stretching_constant_eV_per_Å2": 3.0}], "principal_stiffnesses_against_moving_that_atom_alone_eV_per_Å2": {"Ar": [10.7, 10.7, 10.7]}}, "PBEsol": {"mean_conductivity_at_300_K_W_per_m_K": {"pure": 127, "1e17 per cm³": 127, "1e18 per cm³": 126, "1e19 per cm³": 113, "1e20 per cm³": 70.6, "1e21 per cm³": 28.2}, "defects_per_cm3_that_lower_it_by": {"a tenth": 8.4e+18, "half": 1.4e+20}, "with_1e20_defects_per_cm3": {"fall_at_300_K_percent": 45, "added_thermal_resistivity_at_300_K_m_K_per_kW": 6.3, "conductivity_at_300_K_with_part_of_the_scattering_W_per_m_K": {"the change of the bonds alone, as if the guest had no mass": 86.9}, "other_conductivities_W_per_m_K": {"at 200 K": {"pure": 231, "with_defects": 107}, "at 400 K": {"pure": 87.3, "with_defects": 53.9}, "at 600 K": {"pure": 52.9, "with_defects": 37.2}, "with boundaries that limit free paths to 20 nm, at 300 K": {"pure": 15.3, "with_defects": 10.8}, "with boundaries that limit free paths to 100 nm, at 300 K": {"pure": 36.2, "with_defects": 19.6}, "with boundaries that limit free paths to 1000 nm, at 300 K": {"pure": 73.1, "with_defects": 34.3}}, "below_which_half_of_the_heat_is_carried_by_relaxation_times_at_300_K": {"frequency_THz": {"pure": 2.6}, "free_path_nm": {"pure": 540}}, "mean_scattering_rates_of_phonons_at_300_K_per_ns": {"1 THz": {"by_the_defects": 0.16, "by_their_bonds_alone": 0.074, "in_the_pure_crystal": 1.1}, "1.5 THz": {"by_the_defects": 0.97, "by_their_bonds_alone": 0.38, "in_the_pure_crystal": 2.8}, "2 THz": {"by_the_defects": 4.4, "by_their_bonds_alone": 1.3, "in_the_pure_crystal": 6.3}, "3 THz": {"by_the_defects": 83, "by_their_bonds_alone": 27, "in_the_pure_crystal": 21}, "4 THz": {"by_the_defects": 110, "by_their_bonds_alone": 87, "in_the_pure_crystal": 66}, "6 THz": {"by_the_defects": 150, "by_their_bonds_alone": 140, "in_the_pure_crystal": 84}}}, "lowest_resonance": {"frequency_THz": 6.3}, "the_guest's_neighbours": [{"to": "4 Si", "distance_Å": 2.53, "stretching_constant_eV_per_Å2": 4.4}, {"to": "6 Si", "distance_Å": 2.8, "stretching_constant_eV_per_Å2": 2.8}], "principal_stiffnesses_against_moving_that_atom_alone_eV_per_Å2": {"Ar": [10.0, 10.0, 10.0]}}}, "agreement": "At 300 K, 1e20 of these defects per cm³ lower the mean conductivity by 49% in r²SCAN, 48% in HSE06 and 45% in PBEsol. So the methods agree closely on the added resistivity, whose largest value is 1.15 times the smallest. The lowest resonance is at 7.5 THz in r²SCAN, 7.6 THz in HSE06 and 6.3 THz in PBEsol.", "structure": {"host": {"cell_in_Å": {"r²SCAN": {"a": 5.44}, "HSE06": {"a": 5.432}, "PBEsol": {"a": 5.436}}, "sites_in_r²SCAN": [["Si", "8a", 0.125, 0.125, 0.125]], "origin_choice": 2, "starting_structure": "a measured one from the Crystallography Open Database"}, "the_guest's_place_in_r²SCAN_as_fractions_of_the_cell": [0.875, 0.375, 0.875], "nearby_atoms_in_r²SCAN_in_Å_from_the_guest_with_x_along_a_and_y_in_the_plane_of_a_and_b": [["Ar", 0.0, 0.0, 0.0], ["Si", 1.47, -1.47, 1.47], ["Si", 1.47, 1.47, -1.47], ["Si", -1.47, -1.47, -1.47], ["Si", -1.47, 1.47, 1.47], ["Si", 2.82, 0.0, 0.0], ["Si", 0.0, 0.0, 2.82], ["Si", 0.0, -2.82, 0.0], ["Si", 0.0, 2.82, 0.0], ["Si", 0.0, 0.0, -2.82], ["Si", -2.82, 0.0, 0.0]]}, "notes": {"on all the methods": ["These values are for this defect alone, spread at random, with no clusters or precipitates. The higher concentrations may be far more than the crystal can dissolve.", "Spin–orbit coupling is left out.", "In r²SCAN, the added resistivity at 1e20 per cm³ changes by 2.2% without the finest mesh of wavevectors, by relaxation times.", "The pure crystal's own force constants and scattering rates were calculated once beforehand, in 83 core-hours, which the runs below leave out."]}, "run_times": ["r²SCAN relaxation in VASP, 3 runs (65 to 217 atoms): 305 to 1,611 s each on 32 vCPUs (AMD EPYC, Intel Xeon).", "r²SCAN relaxation in VASP (65 atoms): 70 s on 16 vCPUs (AMD EPYC).", "r²SCAN force constants in VASP (65 atoms): 400 s on 16 vCPUs (AMD EPYC).", "the change in the force constants, and the supercell's stability, 4 runs: 2 s each on 4 vCPUs (AMD EPYC).", "r²SCAN force constants in VASP, 3 runs (217 atoms): 1,379 to 1,770 s each on 32 vCPUs (AMD EPYC).", "the T-matrix, and the Boltzmann equation in phono3py, 3 runs: 256 to 305 s each on 16 vCPUs (AMD EPYC, Intel Xeon).", "the scattering's phase shifts, for any resonances, 3 runs: 75 to 94 s each on 16 vCPUs (AMD EPYC, Intel Xeon).", "HSE06 relaxation in VASP (65 atoms): 288 s on 16 vCPUs (AMD EPYC).", "HSE06 force constants in VASP (65 atoms): 1,394 s on 16 vCPUs (AMD EPYC).", "PBEsol relaxation in VASP (65 atoms): 66 s on 16 vCPUs (AMD EPYC).", "PBEsol force constants in VASP (65 atoms): 292 s on 16 vCPUs (AMD EPYC)."]}